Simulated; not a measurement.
{"formula": "LiTaN2", "space_group": "C2/c", "property": "relaxed structure and formation energy", "method": {"name": "r²SCAN", "program": "dft", "known_error": "On compounds other than oxides and halides in our tests, it missed measured formation enthalpies by 0.06 eV per atom and volumes by 1.6% on average. Its competing phases and elements may have used any of our builds. Put on one zero, their energies agreed within 0.13 meV per atom in nine of ten, but about one magnetic run in fifty ended in another state."}, "notes": ["A learned potential took the relaxation's first steps, and DFT finished it. No distortion of lower symmetry was looked for, except any that an order of spins or orbitals brings, so the crystal may be unstable against one.", "The values with spin–orbit coupling rest on a further run, with no atom moved. All the others leave it out.", "The hull is built from a list of measured and predicted phases of these elements, in the same method. Most of those were relaxed by a learned potential and then loosely by DFT, which in a few left the potential's cell as it was.", "In our tests the cohesive energies of 22 transition metals missed by 0.4 eV per atom on average, and a compound carries its elements' errors in proportion.", "A label such as Li1 counts that element's sites, in the structure's order.", "The formation energy is relative to bcc Li, bcc Ta and N₂ molecules.", "The gap in r²SCAN is typically 20 to 30% too narrow, by our tests."], "structure": {"cell": {"a": 5.984, "b": 11.949, "c": 5.386, "beta": 121.9}, "sites": [["Li", "4e", 0, 0.0539, 0.25], ["Li", "4e", 0, 0.822, 0.25], ["Ta", "4e", 0, 0.3052, 0.25], ["Ta", "4e", 0, 0.5663, 0.25], ["N", "8f", 0.2121, 0.4367, 0.2059], ["N", "8f", 0.2307, 0.3115, 0.7108]], "relaxed_in": "r²SCAN", "before_relaxation": {"source": "a calculated one from the Alexandria database", "space_group": "C2/c", "cell": {"a": 6.034, "b": 12.035, "c": 5.408, "beta": 122.05}, "sites": [["Li", "4e", 0, 0.0546, 0.25], ["Li", "4e", 0, 0.8214, 0.25], ["Ta", "4e", 0, 0.3052, 0.25], ["Ta", "4e", 0, 0.566, 0.25], ["N", "8f", 0.2129, 0.4368, 0.2078], ["N", "8f", 0.2318, 0.3115, 0.7128]]}}, "values": {"formation_energy_eV_per_atom": -1.267, "energy_above_hull_meV_per_atom": 9, "cohesive_energy_eV_per_atom": 6.04, "band_gap_eV": 1.15, "gap_is_direct": true, "least_direct_gap_eV": 1.15, "density_g_per_cm3": 8.77, "volume_Å3_per_atom": 10.22, "magnetic_order": "none", "formation_energy_with_spin_orbit_eV_per_atom": -1.264, "band_gap_with_spin_orbit_eV": 1.11, "least_direct_gap_with_spin_orbit_eV": 1.11, "dimensions_of_bonding": 3, "is_polar": false, "nearest_neighbours_Å": {"Ta–N": 2.06, "Li–N": 2.11}, "neighbours": {"Li1": "6 N (2 at 2.13, 2 at 2.21 and 2 at 2.50 Å) [LiN₆ octahedron, uneven bonds, angles 81 to 100°]", "Li2": "6 N (2 at 2.11, 2 at 2.19 and 2 at 2.47 Å) [LiN₆ octahedron, uneven bonds, angles 84 to 99°]", "Ta1": "6 N (2 at 2.06 and 4 at 2.11 Å), 5 Li (3 at 3.00 and 2 at 3.09 Å) and 5 Ta (2 at 3.07, 2 at 3.10 and 1 at 3.12 Å) [TaN₆ octahedron, angles 84 to 98°]", "Ta2": "6 N (2 at 2.08, 2 at 2.09 and 2 at 2.10 Å), 7 Li at 3.00 to 3.12 Å and 5 Ta (2 at 3.10 and 3 at 3.12 Å) [TaN₆ octahedron, angles 83 to 96°]", "N1": "3 Ta (1 at 2.08, 1 at 2.09 and 1 at 2.11 Å) and 3 Li (1 at 2.11, 1 at 2.13 and 1 at 2.50 Å)", "N2": "3 Ta (1 at 2.06, 1 at 2.10 and 1 at 2.11 Å) and 3 Li (1 at 2.19, 1 at 2.21 and 1 at 2.47 Å)"}, "shortest_distances_of_other_pairs_Å": {"Li–Li": 2.77}, "lowest_mixture_of_other_formulas": [{"formula": "Li2Ta3N5", "space_group": "C2/m", "share_of_atoms": 0.75, "formation_energy_eV_per_atom": -1.297, "structure_is_from": "the Materials Project"}, {"formula": "Li4TaN3", "space_group": "Ibca", "share_of_atoms": 0.2, "formation_energy_eV_per_atom": -1.053, "structure_is_from": "the Materials Project"}, {"formula": "N2", "space_group": "Pa-3", "share_of_atoms": 0.05, "formation_energy_eV_per_atom": -0.016, "structure_is_from": "the Materials Project"}], "energy_above_that_mixture_meV_per_atom": -83}, "notes_on_the_results": {"notes": ["Through its 6 N, each Li shares edges with 5 Li and 7 Ta, and corners with 2 Li (Li–N–Li 171°) and 4 Ta. Through its 6 N, each Ta shares edges with 7 Li and 5 Ta, and corners with 4 Li and 2 Ta (Ta–N–Ta 170°).", "The crystal lies 9 meV per atom above another structure of this formula, one from the Materials Project in space group I4_1/amd. That structure has a formation energy of −1.276 eV per atom and 10.1 Å³ per atom, and is listed with 32 atoms in its primitive cell. On its own mesh of k-points, that structure's gap is 0.4 eV in r²SCAN (a full calculation, which looks between those k-points, may find it up to 1 eV narrower, or closed).", "No moments survive from a start with parallel spins.", "The band gap is direct, at Γ."]}, "run_times": {"relaxation_and_ground_state": ["The learned potential PET-MAD, first guess at the structure, which DFT may not use (16 atoms): 12 s on 4 vCPUs (Intel Xeon).", "r²SCAN single point, 2 runs (16 atoms): 9 s (40 k-points) and 32 s (60 k-points, spin-polarised) on 4 vCPUs (Intel Xeon).", "r²SCAN single point (16 atoms, 245 k-points): 10 s on 16 vCPUs (Intel Xeon).", "r²SCAN relaxation (16 atoms, 60 k-points, 9 steps): 11 s on 16 vCPUs (Intel Xeon).", "r²SCAN single point with band energies (16 atoms, 60 k-points, bands at 146 k-points): 5 s on 16 vCPUs (AMD EPYC).", "r²SCAN single point with band energies (16 atoms, 60 k-points, bands at 5 k-points): 10 s on 4 vCPUs (Intel Xeon).", "r²SCAN+SOC single point with band energies (16 atoms, 40 k-points, bands at 11 k-points): 7 s on 16 vCPUs (Intel Xeon).", "Together these used 13 vCPU-minutes."]}}